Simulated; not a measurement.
{"material": "amorphous Si₇₀Al₃₀ oxynitride with 63% N", "family": "silicate glasses and oxynitrides", "design": {"base": "Si", "second": "Al", "second_percent": 30, "third": null, "third_percent": 0, "fourth": null, "fourth_percent": 0, "nitrogen": 63}, "nominal_atomic_percent": {"Al": 12.46, "N": 36.82, "O": 21.63, "Si": 29.08}, "method": "One cell of this glass, which learned potentials quenched from the melt and DFT then relaxed. One cell's values scatter about the glass's. Springs kept the hot anions from pairing. So fast a quench leaves more disorder than a real glass has, and the composition may really crystallise or unmix. VASP then calculated the cells in r²SCAN+rVV10 at one k-point, without spin. A cell counts as relaxed if no force is over 0.15 eV/Å. A learned potential proposes how the ions follow a strain or a field, and directions in which it slides are pinned. That can leave one cell's modulus a fifth too high. The moduli are Voigt's averages, an upper bound. Neighbours are counted within 1.32 times the cation's usual distance to its three nearest anions, and their means are over the cations. The mean bond length averages each kind of bond's median. The formation energy is from the elements' crystals and molecules, whose runs had their own cutoff and k-meshes, with no correction. The electrons' responses are plain r²SCAN's. The spectrum is of independent electrons on a finer mesh, with the empty bands raised by HSE06's shift. Tauc's line is fitted where α is 30,000 to 200,000 per cm, and no gap is given where it ends well below the cells' lowest transitions. The index is at 633 nm, from ε∞ in a finite field, with that spectrum's dispersion.", "check_against_measurements": {"summary": "Against measurements on dense films and bulk glasses of oxides and oxynitrides, this method's mean error, and its root-mean-square error in a change, were: density 1% low and 5% (45 cases); Young's modulus 18% low and 21% (29 cases); index 1% high and 3% (34 cases); dielectric constant κ 3% low and 37% (76 cases); Tauc gap 13% low and 23% (31 cases, and 1 with no value). Over amorphous materials of all sorts, they were 1% high and 2% for 50 bond lengths, and 1% high and 13% for 53 coordination numbers. No formation energy or thermal conductivity was compared.", "properties": {"density": {"bar": "met", "least_change_taken_as_resolved": "12%"}, "Young's modulus": {"bar": "missed, with an error in a change of 21% (23% among films), against a bar of 11% and 64% for predicting no change", "least_change_taken_as_resolved": "26%"}, "refractive index": {"bar": "missed, with an error in a change of 4.1% among films, against a bar of 3.5% and 19% for predicting no change", "least_change_taken_as_resolved": "7%"}, "dielectric constant κ": {"bar": "missed, with an error in a change of 37% (45% among films), against a bar of 15% and 90% for predicting no change", "least_change_taken_as_resolved": "45%"}, "Tauc gap": {"bar": "missed, with an error in a change of 23%, against a bar of 9% and 39% for predicting no change", "least_change_taken_as_resolved": "26%"}, "mean bond length": {"bar": "missed, with an error in a change of 2.7% among films, against a bar of 2% and 22% for predicting no change", "least_change_taken_as_resolved": "4%"}, "mean coordination number": {"bar": "missed, with an error in a change of 13% (15% among films), against a bar of 10% and 69% for predicting no change", "least_change_taken_as_resolved": "17%"}}}, "atoms_in_the_cell": {"Al": 12, "N": 36, "O": 22, "Si": 29}, "density_g_per_cm3": 3.04, "youngs_modulus_gpa": 223.369, "mean_coordination": 4.049, "mean_bond_length_angstrom": 1.756, "formation_energy_ev_per_atom": -1.834, "static_dielectric_constant": 7.813, "refractive_index": 1.885, "tauc_gap_ev": 5.348, "bulk_modulus_gpa": 151.806, "shear_modulus_gpa": 89.008, "electronic_dielectric_constant": 3.473, "hse06_gap_between_levels_at_gamma_ev": 4.754, "failures": [], "structure_from_the_learned_potential": {"cubic_cell_side_angstrom": 10.304, "positions_angstrom": {"Al": [[0.827, 1.204, 9.401], [6.124, 2.203, 2.057], [1.308, 3.004, 1.738], [6.423, 1.062, 6.781], [3.988, 1.993, 8.481], [4.629, 9.194, 7.604], [4.325, 7.394, 10.192], [2.171, 6.117, 1.38], [6.79, 9.04, 1.104], [8.775, 2.23, 1.223], [7.622, 1.694, 4.569], [6.483, 5.66, 1.125]], "N": [[7.116, 2.133, 0.211], [7.872, 1.338, 7.883], [2.984, 7.615, 2.026], [3.123, 8.798, 10.017], [5.511, 4.084, 1.508], [4.995, 8.941, 3.631], [6.776, 0.21, 5.182], [7.457, 6.906, 8.252], [5.672, 7.422, 1.255], [6.535, 4.91, 9.649], [0.863, 9.581, 1.613], [8.034, 4.139, 7.283], [4.369, 2.835, 10.043], [9.903, 4.357, 3.815], [9.259, 5.266, 9.494], [10.034, 3.615, 0.859], [5.717, 8.375, 6.389], [6.256, 2.675, 5.654], [7.85, 2.591, 2.874], [8.408, 9.07, 2.069], [8.107, 5.377, 1.935], [9.114, 2.277, 5.519], [3.121, 0.152, 2.084], [4.027, 4.019, 4.922], [7.248, 9.455, 9.549], [0.818, 1.927, 3.188], [2.905, 5.341, 7.112], [1.914, 5.599, 4.415], [9.329, 0.75, 0.158], [5.754, 5.481, 6.618], [0.183, 5.824, 6.225], [2.734, 4.354, 2.078], [4.933, 1.721, 3.388], [3.367, 5.722, 10.163], [1.344, 3.221, 5.819], [1.446, 7.186, 8.44]], "O": [[5.065, 0.624, 7.902], [3.513, 1.493, 5.674], [9.53, 9.623, 4.527], [9.388, 8.287, 7.552], [7.423, 7.962, 4.321], [0.905, 9.865, 8.925], [4.882, 7.534, 8.507], [4.532, 3.27, 7.458], [9.807, 7.156, 3.738], [0.903, 0.65, 6.204], [9.42, 8.179, 10.128], [1.474, 4.428, 9.087], [4.532, 6.094, 3.433], [1.682, 2.012, 0.359], [5.854, 0.205, 1.646], [0.998, 8.256, 5.967], [1.794, 9.825, 4.149], [2.948, 9.263, 7.395], [2.288, 1.743, 8.047], [0.47, 6.169, 1.295], [7.355, 4.827, 4.534], [10.055, 2.647, 8.434]], "Si": [[1.665, 4.914, 6.017], [1.554, 0.392, 2.81], [2.356, 5.745, 8.692], [3.91, 4.14, 0.756], [0.677, 9.646, 5.274], [2.065, 1.76, 6.413], [8.373, 8.252, 8.853], [0.332, 7.318, 7.1], [8.795, 8.456, 3.616], [8.821, 2.573, 7.197], [9.467, 5.315, 0.941], [9.629, 9.435, 0.899], [3.335, 4.983, 3.701], [6.248, 8.959, 4.897], [6.011, 3.415, 10.178], [2.49, 9.085, 1.254], [7.811, 0.798, 9.498], [4.641, 0.143, 2.815], [7.811, 5.268, 8.601], [4.655, 2.427, 4.879], [8.25, 4.308, 3.283], [0.144, 2.851, 4.582], [0.006, 3.939, 9.444], [0.198, 5.888, 4.421], [2.084, 8.814, 8.673], [6.886, 4.298, 6.003], [4.313, 4.58, 6.579], [4.545, 7.554, 2.712], [6.009, 7.024, 7.35]]}}, "structure_relaxed_by_dft": {"cubic_cell_side_angstrom": 10.289, "positions_angstrom": {"Al": [[0.835, 1.211, 9.368], [6.121, 2.186, 2.048], [1.304, 2.997, 1.738], [6.414, 1.045, 6.772], [3.978, 1.981, 8.475], [4.612, 9.177, 7.587], [4.324, 7.375, 10.171], [2.173, 6.106, 1.38], [6.773, 9.032, 1.098], [8.764, 2.222, 1.223], [7.611, 1.695, 4.563], [6.473, 5.649, 1.126]], "N": [[7.108, 2.132, 0.21], [7.858, 1.336, 7.869], [2.975, 7.603, 2.038], [3.114, 8.772, 10.004], [5.5, 4.07, 1.51], [4.997, 8.93, 3.619], [6.77, 0.211, 5.17], [7.447, 6.897, 8.23], [5.662, 7.41, 1.251], [6.531, 4.902, 9.638], [0.861, 9.57, 1.611], [8.031, 4.134, 7.273], [4.362, 2.816, 10.034], [9.894, 4.348, 3.8], [9.249, 5.255, 9.483], [10.017, 3.61, 0.867], [5.701, 8.36, 6.373], [6.251, 2.667, 5.654], [7.84, 2.591, 2.868], [8.388, 9.058, 2.062], [8.094, 5.378, 1.936], [9.104, 2.277, 5.512], [3.12, 0.153, 2.073], [4.02, 4.013, 4.92], [7.227, 9.444, 9.531], [0.829, 1.925, 3.189], [2.902, 5.357, 7.105], [1.911, 5.593, 4.412], [9.315, 0.749, 0.155], [5.744, 5.468, 6.61], [0.17, 5.82, 6.212], [2.726, 4.337, 2.079], [4.924, 1.73, 3.382], [3.361, 5.705, 10.155], [1.348, 3.217, 5.817], [1.429, 7.176, 8.434]], "O": [[5.057, 0.619, 7.891], [3.509, 1.484, 5.668], [9.535, 9.609, 4.499], [9.367, 8.297, 7.532], [7.421, 7.945, 4.325], [0.893, 9.851, 8.921], [4.872, 7.52, 8.491], [4.506, 3.268, 7.457], [9.799, 7.143, 3.712], [0.894, 0.652, 6.195], [9.394, 8.161, 10.11], [1.469, 4.416, 9.05], [4.527, 6.077, 3.423], [1.673, 2.031, 0.346], [5.852, 0.222, 1.642], [0.998, 8.242, 5.959], [1.818, 9.816, 4.152], [2.934, 9.251, 7.379], [2.279, 1.73, 8.044], [0.48, 6.163, 1.29], [7.344, 4.817, 4.529], [10.04, 2.633, 8.427]], "Si": [[1.658, 4.912, 6.02], [1.558, 0.387, 2.809], [2.347, 5.742, 8.687], [3.901, 4.118, 0.762], [0.688, 9.631, 5.265], [2.061, 1.759, 6.408], [8.349, 8.247, 8.831], [0.317, 7.308, 7.087], [8.786, 8.44, 3.601], [8.81, 2.569, 7.185], [9.454, 5.316, 0.942], [9.612, 9.423, 0.894], [3.326, 4.973, 3.701], [6.244, 8.948, 4.887], [6.0, 3.408, 10.162], [2.484, 9.067, 1.255], [7.797, 0.799, 9.481], [4.636, 0.154, 2.814], [7.804, 5.262, 8.588], [4.654, 2.423, 4.881], [8.242, 4.303, 3.277], [0.149, 2.846, 4.577], [0.008, 3.927, 9.44], [0.198, 5.878, 4.41], [2.071, 8.8, 8.661], [6.878, 4.288, 5.999], [4.297, 4.578, 6.574], [4.54, 7.542, 2.706], [6.0, 7.012, 7.331]]}}, "run_times": ["melt and quench on the learned potential PET-MAD-S 1.6 (with VASP's single points, to correct its pressure), 6 runs (96 to 101 atoms): 5,559 to 7,226 s each on 4 vCPUs (AMD EPYC).", "r²SCAN+rVV10 relaxation in VASP, 6 runs (96 to 101 atoms): 154 to 391 s each on 16 vCPUs (AMD EPYC, Intel Xeon).", "r²SCAN response to a field in VASP, 4 runs (96 to 101 atoms): 710 to 802 s each on 16 vCPUs (AMD EPYC).", "r²SCAN+rVV10 force constants in VASP, 4 runs (96 to 101 atoms): 309 to 562 s each on 16 vCPUs (AMD EPYC, Intel Xeon).", "r²SCAN+rVV10 elastic constants in VASP, 6 runs (96 to 101 atoms): 571 to 752 s each on 16 vCPUs (AMD EPYC).", "HSE06 levels in VASP, 4 runs (96 to 101 atoms): 97 to 190 s each on 16 vCPUs (AMD EPYC).", "r²SCAN optical spectrum in VASP, 4 runs (96 to 101 atoms): 272 to 697 s each on 16 vCPUs (AMD EPYC, Intel Xeon)."]}